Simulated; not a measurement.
{"material": "amorphous Si₀.₇Al₀.₃O₁.₃₅N₀.₃₄ on GaN", "family": "amorphous insulators on GaN and silicon carbide", "design": {"channel": "GaN", "host": "Si", "guest": "Al", "share": 0.3, "nitrogen": 0.2}, "what": "one periodic stack of amorphous Si₀.₇Al₀.₃O₁.₃₅N₀.₃₄ and GaN(0001), with two interfaces", "formula": "Al14Ga120H18N138O69Si33", "method": "Quenched from the melt with the learned potential PET-MAD, and partly relaxed in r²SCAN with the channel's inner planes held. The barriers use this stack's line-up, HSE06 edges for the channel, and dielectric-dependent PBE0 edges for the vibrating glass. The channel is two mirrored halves, whose backs are capped with hydrogen and face each other across a gap.", "check_against_measurements": {"summary": "Barriers for holes were compared with 18 photoemission values from three groups, mostly of simple oxides on GaN. A change of insulator within one group's values was 0.63 eV off, against 1.03 eV for predicting no change, but among the metal oxides alone it was hardly better than predicting no change. Barriers for electrons failed the same check (1.6 eV off, no better than no change), and oxynitrides, the interface's own dipole and the other properties are unchecked.", "properties": {"barrier for holes": {"bar": "missed, with an error in a change of 0.63 eV, where 0.5 was allowed and predicting no change gives 1.03", "least_change_taken_as_resolved": "0.65 eV"}}, "failed": {"barrier for electrons": "an error in a change of 1.63 eV, against a bar of 0.50 and 1.60 for predicting no change"}}, "known_limit": "Against 12 measured cases on GaN and SiC, ten of this method's conduction edges were within about 0.8 eV, as often high as low. MgO's was about 3 eV too low, and that of an oxide of Al and Ti 1.5 eV too high. So a change in the barrier for electrons between insulators was no better than predicting none.", "caveats": ["By our own rule, a cell is partly crystallised if its cations' strongest Bragg peak is over half a perfect crystal's. Glassy ones have 0.15 to 0.4 of it, and some lie between.", "The hybrid's gaps of these glasses can miss those of real films by about 2 eV either way. Silica's is 9.9 eV against a measured 8.9 (Afanas'ev and Stesmans, 2000), and MgO's barriers on GaN are 2.3 eV for holes and 0.1 for electrons, against a measured 1.2 and 2.8 (Supardan and colleagues, 2019)."], "against_photoemission": "This very pair wasn't compared. In the check's SiO₂ on GaN, the barrier for holes is within 0.1 eV of the median of 2 series of measurements (whose values span 1.2 eV). Nitrogen moves the valence edge, and this design may miss by another amount.", "quench_ps": 13.8, "partly_crystallised": false, "strongest_bragg_peak_of_the_cations": 0.181, "barriers_ev": {"electrons": 3.817, "holes": 0.291}, "r2scan_gap_at_one_k_point_ev": 1.058, "largest_force_left_ev_angstrom": 0.106, "structure_from_learned_potential": {"lattice_angstrom": [[9.567, 5.524, 0.0], [-9.567, 5.524, 0.0], [0.0, 0.0, 47.413]], "sites_fractional": [["Ga", 0.0093, 0.4975, 0.5907], ["Ga", 0.1665, 0.8285, 0.589], ["Ga", 0.0033, 0.9964, 0.5916], ["Ga", 0.17, 0.3272, 0.5911], ["Ga", 0.3372, 0.6658, 0.5906], ["Ga", 0.3361, 0.1608, 0.5898], ["Ga", 0.5032, 0.4954, 0.5905], ["Ga", 0.6662, 0.8218, 0.5936], ["Ga", 0.5093, 0.9951, 0.5915], ["Ga", 0.6708, 0.3326, 0.5853], ["Ga", 0.837, 0.6695, 0.5915], ["Ga", 0.8408, 0.1708, 0.5975], ["N", 0.1708, 0.6622, 0.5762], ["N", 0.3411, 0.9956, 0.5788], ["N", 0.1713, 0.1622, 0.5766], ["N", 0.336, 0.4975, 0.5789], ["N", 0.5058, 0.829, 0.5781], ["N", 0.5017, 0.3274, 0.577], ["N", 0.6679, 0.6634, 0.5768], ["N", 0.8312, 0.9971, 0.5818], ["N", 0.6722, 0.1656, 0.5788], ["N", 0.8401, 0.5004, 0.5795], ["N", 0.0013, 0.8315, 0.5769], ["N", 0.0024, 0.3278, 0.5786], ["Ga", 0.1674, 0.6659, 0.536], ["Ga", 0.3346, 0.9994, 0.5369], ["Ga", 0.1667, 0.1659, 0.5363], ["Ga", 0.3332, 0.4996, 0.5371], ["Ga", 0.501, 0.8322, 0.5369], ["Ga", 0.4989, 0.3327, 0.5357], ["Ga", 0.6669, 0.6673, 0.5365], ["Ga", 0.8326, 0.9998, 0.5387], ["Ga", 0.6679, 0.1648, 0.5368], ["Ga", 0.836, 0.5022, 0.5365], ["Ga", 0.9999, 0.8337, 0.5364], ["Ga", 0.9996, 0.3315, 0.5374], ["N", 0.0, 0.5, 0.5235], ["N", 0.1667, 0.8333, 0.5235], ["N", 0.0, 0.0, 0.5235], ["N", 0.1667, 0.3333, 0.5235], ["N", 0.3333, 0.6667, 0.5235], ["N", 0.3333, 0.1667, 0.5235], ["N", 0.5, 0.5, 0.5235], ["N", 0.6667, 0.8333, 0.5235], ["N", 0.5, 0.0, 0.5235], ["N", 0.6667, 0.3333, 0.5235], ["N", 0.8333, 0.6667, 0.5235], ["N", 0.8333, 0.1667, 0.5235], ["Ga", 0.0, 0.5, 0.4822], ["Ga", 0.1667, 0.8333, 0.4822], ["Ga", 0.0, 0.0, 0.4822], ["Ga", 0.1667, 0.3333, 0.4822], ["Ga", 0.3333, 0.6667, 0.4822], ["Ga", 0.3333, 0.1667, 0.4822], ["Ga", 0.5, 0.5, 0.4822], ["Ga", 0.6667, 0.8333, 0.4822], ["Ga", 0.5, 0.0, 0.4822], ["Ga", 0.6667, 0.3333, 0.4822], ["Ga", 0.8333, 0.6667, 0.4822], ["Ga", 0.8333, 0.1667, 0.4822], ["N", 0.1667, 0.6667, 0.4687], ["N", 0.3333, 1.0, 0.4687], ["N", 0.1667, 0.1667, 0.4687], ["N", 0.3333, 0.5, 0.4687], ["N", 0.5, 0.8333, 0.4687], ["N", 0.5, 0.3333, 0.4687], ["N", 0.6667, 0.6667, 0.4687], ["N", 0.8333, 1.0, 0.4687], ["N", 0.6667, 0.1667, 0.4687], ["N", 0.8333, 0.5, 0.4687], ["N", 0.0, 0.8333, 0.4687], ["N", 1.0, 0.3333, 0.4687], ["Ga", 0.1667, 0.6667, 0.4274], ["Ga", 0.3333, 1.0, 0.4274], ["Ga", 0.1667, 0.1667, 0.4274], ["Ga", 0.3333, 0.5, 0.4274], ["Ga", 0.5, 0.8333, 0.4274], ["Ga", 0.5, 0.3333, 0.4274], ["Ga", 0.6667, 0.6667, 0.4274], ["Ga", 0.8333, 1.0, 0.4274], ["Ga", 0.6667, 0.1667, 0.4274], ["Ga", 0.8333, 0.5, 0.4274], ["Ga", 0.0, 0.8333, 0.4274], ["Ga", 1.0, 0.3333, 0.4274], ["N", 0.0, 0.5, 0.4139], ["N", 0.1667, 0.8333, 0.4139], ["N", 0.0, 0.0, 0.4139], ["N", 0.1667, 0.3333, 0.4139], ["N", 0.3333, 0.6667, 0.4139], ["N", 0.3333, 0.1667, 0.4139], ["N", 0.5, 0.5, 0.4139], ["N", 0.6667, 0.8333, 0.4139], ["N", 0.5, 0.0, 0.4139], ["N", 0.6667, 0.3333, 0.4139], ["N", 0.8333, 0.6667, 0.4139], ["N", 0.8333, 0.1667, 0.4139], ["Ga", 0.0, 0.5, 0.3727], ["Ga", 0.1667, 0.8333, 0.3727], ["Ga", 0.0, 0.0, 0.3727], ["Ga", 0.1667, 0.3333, 0.3727], ["Ga", 0.3333, 0.6667, 0.3727], ["Ga", 0.3333, 0.1667, 0.3727], ["Ga", 0.5, 0.5, 0.3727], ["Ga", 0.6667, 0.8333, 0.3727], ["Ga", 0.5, 0.0, 0.3727], ["Ga", 0.6667, 0.3333, 0.3727], ["Ga", 0.8333, 0.6667, 0.3727], ["Ga", 0.8333, 0.1667, 0.3727], ["N", 0.1667, 0.6667, 0.3592], ["N", 0.3333, 1.0, 0.3592], ["N", 0.1667, 0.1667, 0.3592], ["N", 0.3333, 0.5, 0.3592], ["N", 0.5, 0.8333, 0.3592], ["N", 0.5, 0.3333, 0.3592], ["N", 0.6667, 0.6667, 0.3592], ["N", 0.8333, 1.0, 0.3592], ["N", 0.6667, 0.1667, 0.3592], ["N", 0.8333, 0.5, 0.3592], ["N", 0.0, 0.8333, 0.3592], ["N", 1.0, 0.3333, 0.3592], ["H", 0.3333, 1.0, 0.3376], ["H", 0.1667, 0.1667, 0.3376], ["H", 0.3333, 0.5, 0.3376], ["H", 0.5, 0.8333, 0.3376], ["H", 0.6667, 0.6667, 0.3376], ["H", 0.6667, 0.1667, 0.3376], ["H", 0.8333, 0.5, 0.3376], ["H", 0.0, 0.8333, 0.3376], ["H", 1.0, 0.3333, 0.3376], ["Ga", 0.9974, 0.499, 0.0018], ["Ga", 0.1613, 0.8328, 0.0006], ["Ga", 0.0001, 0.0047, 0.9987], ["Ga", 0.1652, 0.3386, 0.9994], ["Ga", 0.3339, 0.6666, 0.007], ["Ga", 0.3378, 0.1627, 0.996], ["Ga", 0.4945, 0.4969, 0.0023], ["Ga", 0.6761, 0.8383, 0.0005], ["Ga", 0.5045, 0.0033, 0.0004], ["Ga", 0.668, 0.3372, 0.9995], ["Ga", 0.8244, 0.6676, 0.9984], ["Ga", 0.8399, 0.1738, 0.9989], ["N", 0.1652, 0.6667, 0.0132], ["N", 0.3333, 0.9955, 0.0136], ["N", 0.1742, 0.1726, 0.0114], ["N", 0.33, 0.5001, 0.0154], ["N", 0.5031, 0.8352, 0.0129], ["N", 0.4991, 0.3278, 0.0132], ["N", 0.6624, 0.6657, 0.0144], ["N", 0.8398, 0.0095, 0.0148], ["N", 0.6692, 0.1714, 0.0128], ["N", 0.8323, 0.5048, 0.0132], ["N", 0.9931, 0.8323, 0.0128], ["N", 0.9988, 0.3364, 0.0154], ["Ga", 0.165, 0.6667, 0.0556], ["Ga", 0.3336, 0.0003, 0.0545], ["Ga", 0.1684, 0.1676, 0.0533], ["Ga", 0.3324, 0.498, 0.0561], ["Ga", 0.5025, 0.8355, 0.0553], ["Ga", 0.4994, 0.3309, 0.0543], ["Ga", 0.6669, 0.6668, 0.055], ["Ga", 0.8355, 0.0023, 0.0549], ["Ga", 0.6683, 0.1682, 0.0543], ["Ga", 0.8323, 0.5008, 0.0546], ["Ga", 0.9979, 0.8333, 0.0542], ["Ga", 0.9994, 0.3326, 0.0554], ["N", 0.0, 0.5, 0.0683], ["N", 0.1667, 0.8333, 0.0683], ["N", 0.0, 0.0, 0.0683], ["N", 0.1667, 0.3333, 0.0683], ["N", 0.3333, 0.6667, 0.0683], ["N", 0.3333, 0.1667, 0.0683], ["N", 0.5, 0.5, 0.0683], ["N", 0.6667, 0.8333, 0.0683], ["N", 0.5, 0.0, 0.0683], ["N", 0.6667, 0.3333, 0.0683], ["N", 0.8333, 0.6667, 0.0683], ["N", 0.8333, 0.1667, 0.0683], ["Ga", 0.0, 0.5, 0.1096], ["Ga", 0.1667, 0.8333, 0.1096], ["Ga", 0.0, 0.0, 0.1096], ["Ga", 0.1667, 0.3333, 0.1096], ["Ga", 0.3333, 0.6667, 0.1096], ["Ga", 0.3333, 0.1667, 0.1096], ["Ga", 0.5, 0.5, 0.1096], ["Ga", 0.6667, 0.8333, 0.1096], ["Ga", 0.5, 0.0, 0.1096], ["Ga", 0.6667, 0.3333, 0.1096], ["Ga", 0.8333, 0.6667, 0.1096], ["Ga", 0.8333, 0.1667, 0.1096], ["N", 0.1667, 0.6667, 0.1231], ["N", 0.3333, 1.0, 0.1231], ["N", 0.1667, 0.1667, 0.1231], ["N", 0.3333, 0.5, 0.1231], ["N", 0.5, 0.8333, 0.1231], ["N", 0.5, 0.3333, 0.1231], ["N", 0.6667, 0.6667, 0.1231], ["N", 0.8333, 1.0, 0.1231], ["N", 0.6667, 0.1667, 0.1231], ["N", 0.8333, 0.5, 0.1231], ["N", 0.0, 0.8333, 0.1231], ["N", 1.0, 0.3333, 0.1231], ["Ga", 0.1667, 0.6667, 0.1643], ["Ga", 0.3333, 1.0, 0.1643], ["Ga", 0.1667, 0.1667, 0.1643], ["Ga", 0.3333, 0.5, 0.1643], ["Ga", 0.5, 0.8333, 0.1643], ["Ga", 0.5, 0.3333, 0.1643], ["Ga", 0.6667, 0.6667, 0.1643], ["Ga", 0.8333, 1.0, 0.1643], ["Ga", 0.6667, 0.1667, 0.1643], ["Ga", 0.8333, 0.5, 0.1643], ["Ga", 0.0, 0.8333, 0.1643], ["Ga", 1.0, 0.3333, 0.1643], ["N", 0.0, 0.5, 0.1778], ["N", 0.1667, 0.8333, 0.1778], ["N", 0.0, 0.0, 0.1778], ["N", 0.1667, 0.3333, 0.1778], ["N", 0.3333, 0.6667, 0.1778], ["N", 0.3333, 0.1667, 0.1778], ["N", 0.5, 0.5, 0.1778], ["N", 0.6667, 0.8333, 0.1778], ["N", 0.5, 0.0, 0.1778], ["N", 0.6667, 0.3333, 0.1778], ["N", 0.8333, 0.6667, 0.1778], ["N", 0.8333, 0.1667, 0.1778], ["Ga", 0.0, 0.5, 0.2191], ["Ga", 0.1667, 0.8333, 0.2191], ["Ga", 0.0, 0.0, 0.2191], ["Ga", 0.1667, 0.3333, 0.2191], ["Ga", 0.3333, 0.6667, 0.2191], ["Ga", 0.3333, 0.1667, 0.2191], ["Ga", 0.5, 0.5, 0.2191], ["Ga", 0.6667, 0.8333, 0.2191], ["Ga", 0.5, 0.0, 0.2191], ["Ga", 0.6667, 0.3333, 0.2191], ["Ga", 0.8333, 0.6667, 0.2191], ["Ga", 0.8333, 0.1667, 0.2191], ["N", 0.1667, 0.6667, 0.2326], ["N", 0.3333, 1.0, 0.2326], ["N", 0.1667, 0.1667, 0.2326], ["N", 0.3333, 0.5, 0.2326], ["N", 0.5, 0.8333, 0.2326], ["N", 0.5, 0.3333, 0.2326], ["N", 0.6667, 0.6667, 0.2326], ["N", 0.8333, 1.0, 0.2326], ["N", 0.6667, 0.1667, 0.2326], ["N", 0.8333, 0.5, 0.2326], ["N", 0.0, 0.8333, 0.2326], ["N", 1.0, 0.3333, 0.2326], ["H", 0.3333, 1.0, 0.2541], ["H", 0.1667, 0.1667, 0.2541], ["H", 0.3333, 0.5, 0.2541], ["H", 0.5, 0.8333, 0.2541], ["H", 0.6667, 0.6667, 0.2541], ["H", 0.6667, 0.1667, 0.2541], ["H", 0.8333, 0.5, 0.2541], ["H", 0.0, 0.8333, 0.2541], ["H", 1.0, 0.3333, 0.2541], ["O", 0.5409, 0.4831, 0.6271], ["N", 0.1402, 0.6957, 0.8801], ["Si", 0.993, 0.3501, 0.9481], ["O", 0.9891, 0.1625, 0.7478], ["Si", 0.5821, 0.8004, 0.9011], ["Si", 0.2836, 0.8295, 0.6891], ["O", 0.1969, 0.1612, 0.6734], ["O", 0.1721, 0.2939, 0.6287], ["N", 0.2313, 0.3052, 0.7209], ["O", 0.67, 0.5767, 0.6742], ["O", 0.4009, 0.9873, 0.8672], ["O", 0.6118, 0.6942, 0.9215], ["O", 0.5441, 0.5066, 0.7236], ["Si", 0.1413, 0.1762, 0.7442], ["O", 0.8603, 0.2711, 0.7173], ["O", 0.1388, 0.0325, 0.7325], ["Si", 0.8074, 0.6157, 0.8224], ["N", 0.2281, 0.8158, 0.7228], ["N", 0.7168, 0.9201, 0.7976], ["Al", 0.5105, 0.6423, 0.7265], ["O", 0.3648, 0.108, 0.8195], ["Si", 0.4071, 0.3748, 0.8884], ["O", 0.5886, 0.6869, 0.7643], ["Al", 0.7251, 0.0935, 0.8012], ["O", 0.0555, 0.7033, 0.7677], ["Si", 0.2416, 0.0768, 0.7958], ["N", 0.5862, 0.157, 0.6709], ["O", 0.3382, 0.7045, 0.63], ["Si", 0.832, 0.5126, 0.9455], ["O", 0.4198, 0.7537, 0.8981], ["O", 0.6699, 0.9595, 0.9121], ["O", 0.5588, 0.0201, 0.9605], ["O", 0.8126, 0.6875, 0.6285], ["O", 0.3391, 0.9253, 0.9245], ["O", 0.7709, 0.4538, 0.8182], ["O", 0.2645, 0.3589, 0.9018], ["O", 0.0551, 0.0192, 0.9618], ["O", 0.0239, 0.1408, 0.9159], ["O", 0.1409, 0.8169, 0.9622], ["O", 0.1651, 0.6854, 0.6732], ["O", 0.7274, 0.0142, 0.7264], ["N", 0.4635, 0.2878, 0.6877], ["O", 0.4644, 0.11, 0.7266], ["Si", 0.0967, 0.2888, 0.8987], ["Si", 0.222, 0.9551, 0.9433], ["N", 0.7322, 0.8746, 0.9636], ["O", 0.7773, 0.1816, 0.7698], ["Al", 0.9798, 0.375, 0.6565], ["O", 0.9736, 0.6894, 0.832], ["O", 0.1376, 0.3978, 0.9652], ["Al", 0.5005, 0.1741, 0.8803], ["O", 0.6785, 0.3785, 0.9581], ["Si", 0.475, 0.0737, 0.9399], ["Si", 0.0219, 0.0063, 0.9283], ["Si", 0.7527, 0.8078, 0.7791], ["O", 0.0936, 0.9492, 0.8055], ["Al", 0.7229, 0.0218, 0.9461], ["Si", 0.7536, 0.7691, 0.9411], ["O", 0.6146, 0.769, 0.7029], ["Si", 0.7358, 0.9274, 0.6997], ["O", 0.8892, 0.9485, 0.697], ["Al", 0.0015, 0.319, 0.8393], ["O", 0.7134, 0.6187, 0.8478], ["O", 0.7885, 0.6984, 0.7964], ["O", 0.5329, 0.4192, 0.9106], ["O", 0.3814, 0.2295, 0.8757], ["Si", 0.8664, 0.4156, 0.7074], ["Si", 0.5655, 0.2183, 0.7032], ["Si", 0.3932, 0.9813, 0.8313], ["Si", 0.6081, 0.4601, 0.699], ["O", 0.8811, 0.8646, 0.9198], ["N", 0.5191, 0.6793, 0.8215], ["Al", 0.9989, 0.5123, 0.893], ["O", 0.9569, 0.7403, 0.7184], ["O", 0.6116, 0.748, 0.6344], ["Si", 0.1183, 0.7332, 0.8477], ["Al", 0.408, 0.1297, 0.6611], ["N", 0.6974, 0.3824, 0.7126], ["Al", 0.9544, 0.8907, 0.7238], ["N", 0.117, 0.3686, 0.811], ["O", 0.8822, 0.4327, 0.6739], ["O", 0.8604, 0.8736, 0.7544], ["N", 0.2425, 0.8236, 0.8244], ["O", 0.6333, 0.7812, 0.8701], ["O", 0.3256, 0.1584, 0.6299], ["Si", 0.5469, 0.8446, 0.8097], ["Si", 0.0603, 0.6965, 0.7334], ["O", 0.6454, 0.267, 0.8593], ["Si", 0.7792, 0.3471, 0.8408], ["O", 0.1468, 0.7868, 0.6257], ["O", 0.2802, 0.9845, 0.7731], ["Si", 0.5788, 0.6409, 0.8515], ["N", 0.7796, 0.635, 0.9562], ["N", 0.5415, 0.9902, 0.8187], ["N", 0.0323, 0.3888, 0.9132], ["O", 0.3482, 0.4458, 0.6791], ["O", 0.4262, 0.8318, 0.6809], ["O", 0.9342, 0.4304, 0.8577], ["Si", 0.6845, 0.106, 0.6529], ["Al", 0.1389, 0.8251, 0.7927], ["Si", 0.8404, 0.1595, 0.7414], ["O", 0.2929, 0.9699, 0.6754], ["O", 0.6947, 0.977, 0.6694], ["O", 0.1472, 0.9821, 0.9166], ["O", 0.565, 0.9849, 0.6292], ["N", 0.8565, 0.195, 0.959], ["O", 0.3616, 0.4703, 0.7803], ["Al", 0.322, 0.8312, 0.892], ["O", 0.0685, 0.5127, 0.6292], ["Al", 0.2922, 0.9903, 0.736], ["O", 0.4212, 0.7551, 0.7851], ["Si", 0.1788, 0.6759, 0.6402], ["Si", 0.3141, 0.2944, 0.6916], ["Al", 0.512, 0.8222, 0.6517], ["Si", 0.2214, 0.3424, 0.7935], ["Si", 0.1719, 0.1557, 0.64], ["O", 0.047, 0.2528, 0.8667], ["O", 0.3302, 0.5862, 0.7224], ["O", 0.4552, 0.4976, 0.8644], ["N", 0.837, 0.2174, 0.6359], ["Si", 0.4576, 0.6301, 0.7881], ["O", 0.1024, 0.4068, 0.6837], ["O", 0.953, 0.4827, 0.9613], ["Si", 0.2379, 0.4521, 0.7028], ["N", 0.2199, 0.2021, 0.7784], ["O", 0.5607, 0.1648, 0.9139], ["O", 0.4537, 0.463, 0.9658], ["Al", 0.5761, 0.4649, 0.9446], ["O", 0.8697, 0.523, 0.913], ["O", 0.9955, 0.5329, 0.7255], ["N", 0.3591, 0.1029, 0.9586], ["O", 0.8205, 0.235, 0.8259], ["Si", 0.66, 0.6229, 0.6424], ["O", 0.042, 0.0144, 0.629]]}, "structure_after_r2scan": {"lattice_angstrom": [[9.567, 5.524, 0.0], [-9.567, 5.524, 0.0], [0.0, 0.0, 47.413]], "sites_fractional": [["Ga", 0.009, 0.498, 0.5911], ["Ga", 0.1658, 0.8285, 0.5893], ["Ga", 0.002, 0.9963, 0.5919], ["Ga", 0.1691, 0.3273, 0.5914], ["Ga", 0.3364, 0.6661, 0.5912], ["Ga", 0.3352, 0.1613, 0.5901], ["Ga", 0.5031, 0.496, 0.5908], ["Ga", 0.6651, 0.822, 0.594], ["Ga", 0.5083, 0.9952, 0.5917], ["Ga", 0.6705, 0.3326, 0.5867], ["Ga", 0.8365, 0.6704, 0.592], ["Ga", 0.8395, 0.1715, 0.5977], ["N", 0.1707, 0.6624, 0.5762], ["N", 0.3401, 0.9959, 0.5789], ["N", 0.1705, 0.1624, 0.5766], ["N", 0.3356, 0.4979, 0.5791], ["N", 0.5048, 0.8291, 0.5782], ["N", 0.5016, 0.3278, 0.5773], ["N", 0.6676, 0.6642, 0.5769], ["N", 0.8306, 0.9975, 0.5817], ["N", 0.6713, 0.1657, 0.5788], ["N", 0.8395, 0.5008, 0.5798], ["N", 0.001, 0.8319, 0.577], ["N", 0.0019, 0.3285, 0.5787], ["Ga", 0.1675, 0.6659, 0.5362], ["Ga", 0.3346, 0.9995, 0.5372], ["Ga", 0.1666, 0.166, 0.5365], ["Ga", 0.3331, 0.4998, 0.5375], ["Ga", 0.501, 0.8322, 0.5372], ["Ga", 0.4992, 0.3328, 0.5361], ["Ga", 0.6669, 0.6676, 0.5368], ["Ga", 0.8323, 0.9997, 0.5389], ["Ga", 0.6679, 0.1652, 0.5371], ["Ga", 0.8357, 0.5021, 0.537], ["Ga", 0.9997, 0.8337, 0.5367], ["Ga", 0.9996, 0.3316, 0.5377], ["N", 0.0, 0.5, 0.5235], ["N", 0.1667, 0.8333, 0.5235], ["N", 0.0, 0.0, 0.5235], ["N", 0.1667, 0.3333, 0.5235], ["N", 0.3333, 0.6667, 0.5235], ["N", 0.3333, 0.1667, 0.5235], ["N", 0.5, 0.5, 0.5235], ["N", 0.6667, 0.8333, 0.5235], ["N", 0.5, 0.0, 0.5235], ["N", 0.6667, 0.3333, 0.5235], ["N", 0.8333, 0.6667, 0.5235], ["N", 0.8333, 0.1667, 0.5235], ["Ga", 0.0, 0.5, 0.4822], ["Ga", 0.1667, 0.8333, 0.4822], ["Ga", 0.0, 0.0, 0.4822], ["Ga", 0.1667, 0.3333, 0.4822], ["Ga", 0.3333, 0.6667, 0.4822], ["Ga", 0.3333, 0.1667, 0.4822], ["Ga", 0.5, 0.5, 0.4822], ["Ga", 0.6667, 0.8333, 0.4822], ["Ga", 0.5, 0.0, 0.4822], ["Ga", 0.6667, 0.3333, 0.4822], ["Ga", 0.8333, 0.6667, 0.4822], ["Ga", 0.8333, 0.1667, 0.4822], ["N", 0.1667, 0.6667, 0.4687], ["N", 0.3333, 1.0, 0.4687], ["N", 0.1667, 0.1667, 0.4687], ["N", 0.3333, 0.5, 0.4687], ["N", 0.5, 0.8333, 0.4687], ["N", 0.5, 0.3333, 0.4687], ["N", 0.6667, 0.6667, 0.4687], ["N", 0.8333, 1.0, 0.4687], ["N", 0.6667, 0.1667, 0.4687], ["N", 0.8333, 0.5, 0.4687], ["N", 0.0, 0.8333, 0.4687], ["N", 1.0, 0.3333, 0.4687], ["Ga", 0.1667, 0.6667, 0.4274], ["Ga", 0.3333, 1.0, 0.4274], ["Ga", 0.1667, 0.1667, 0.4274], ["Ga", 0.3333, 0.5, 0.4274], ["Ga", 0.5, 0.8333, 0.4274], ["Ga", 0.5, 0.3333, 0.4274], ["Ga", 0.6667, 0.6667, 0.4274], ["Ga", 0.8333, 1.0, 0.4274], ["Ga", 0.6667, 0.1667, 0.4274], ["Ga", 0.8333, 0.5, 0.4274], ["Ga", 0.0, 0.8333, 0.4274], ["Ga", 1.0, 0.3333, 0.4274], ["N", 0.0, 0.5, 0.4139], ["N", 0.1667, 0.8333, 0.4139], ["N", 0.0, 0.0, 0.4139], ["N", 0.1667, 0.3333, 0.4139], ["N", 0.3333, 0.6667, 0.4139], ["N", 0.3333, 0.1667, 0.4139], ["N", 0.5, 0.5, 0.4139], ["N", 0.6667, 0.8333, 0.4139], ["N", 0.5, 0.0, 0.4139], ["N", 0.6667, 0.3333, 0.4139], ["N", 0.8333, 0.6667, 0.4139], ["N", 0.8333, 0.1667, 0.4139], ["Ga", 0.0, 0.5, 0.3727], ["Ga", 0.1667, 0.8333, 0.3727], ["Ga", 0.0, 0.0, 0.3727], ["Ga", 0.1667, 0.3333, 0.3727], ["Ga", 0.3333, 0.6667, 0.3727], ["Ga", 0.3333, 0.1667, 0.3727], ["Ga", 0.5, 0.5, 0.3727], ["Ga", 0.6667, 0.8333, 0.3727], ["Ga", 0.5, 0.0, 0.3727], ["Ga", 0.6667, 0.3333, 0.3727], ["Ga", 0.8333, 0.6667, 0.3727], ["Ga", 0.8333, 0.1667, 0.3727], ["N", 0.1667, 0.6667, 0.3592], ["N", 0.3333, 1.0, 0.3592], ["N", 0.1667, 0.1667, 0.3592], ["N", 0.3333, 0.5, 0.3592], ["N", 0.5, 0.8333, 0.3592], ["N", 0.5, 0.3333, 0.3592], ["N", 0.6667, 0.6667, 0.3592], ["N", 0.8333, 1.0, 0.3592], ["N", 0.6667, 0.1667, 0.3592], ["N", 0.8333, 0.5, 0.3592], ["N", 0.0, 0.8333, 0.3592], ["N", 1.0, 0.3333, 0.3592], ["H", 0.3333, 1.0, 0.3376], ["H", 0.1667, 0.1667, 0.3376], ["H", 0.3333, 0.5, 0.3376], ["H", 0.5, 0.8333, 0.3376], ["H", 0.6667, 0.6667, 0.3376], ["H", 0.6667, 0.1667, 0.3376], ["H", 0.8333, 0.5, 0.3376], ["H", 0.0, 0.8333, 0.3376], ["H", 1.0, 0.3333, 0.3376], ["Ga", 0.9951, 0.5, 0.0014], ["Ga", 0.1592, 0.8352, 0.0004], ["Ga", 0.9982, 0.0066, 0.9989], ["Ga", 0.1623, 0.3405, 0.9991], ["Ga", 0.3314, 0.6675, 0.0061], ["Ga", 0.3357, 0.1654, 0.9961], ["Ga", 0.4921, 0.4981, 0.0023], ["Ga", 0.6735, 0.8397, 0.0002], ["Ga", 0.5019, 0.005, 0.0001], ["Ga", 0.6657, 0.3385, 0.9992], ["Ga", 0.8213, 0.6687, 0.998], ["Ga", 0.8376, 0.1751, 0.9987], ["N", 0.1631, 0.6684, 0.0129], ["N", 0.3313, 0.9972, 0.0135], ["N", 0.1722, 0.1748, 0.0115], ["N", 0.3274, 0.5013, 0.0153], ["N", 0.5004, 0.8366, 0.0128], ["N", 0.4978, 0.3296, 0.0134], ["N", 0.6604, 0.6674, 0.0143], ["N", 0.8373, 0.0103, 0.0147], ["N", 0.6666, 0.1724, 0.0128], ["N", 0.8301, 0.5062, 0.013], ["N", 0.9907, 0.8338, 0.0128], ["N", 0.9962, 0.3377, 0.0154], ["Ga", 0.1647, 0.6668, 0.0553], ["Ga", 0.3334, 0.0004, 0.0544], ["Ga", 0.1683, 0.168, 0.0533], ["Ga", 0.3321, 0.4983, 0.0559], ["Ga", 0.5021, 0.8355, 0.055], ["Ga", 0.4993, 0.331, 0.0543], ["Ga", 0.6668, 0.6671, 0.0548], ["Ga", 0.8353, 0.0025, 0.0548], ["Ga", 0.6679, 0.1684, 0.0542], ["Ga", 0.832, 0.5009, 0.0544], ["Ga", 0.9974, 0.8334, 0.0541], ["Ga", 0.9991, 0.3327, 0.0553], ["N", 0.0, 0.5, 0.0683], ["N", 0.1667, 0.8333, 0.0683], ["N", 0.0, 0.0, 0.0683], ["N", 0.1667, 0.3333, 0.0683], ["N", 0.3333, 0.6667, 0.0683], ["N", 0.3333, 0.1667, 0.0683], ["N", 0.5, 0.5, 0.0683], ["N", 0.6667, 0.8333, 0.0683], ["N", 0.5, 0.0, 0.0683], ["N", 0.6667, 0.3333, 0.0683], ["N", 0.8333, 0.6667, 0.0683], ["N", 0.8333, 0.1667, 0.0683], ["Ga", 0.0, 0.5, 0.1096], ["Ga", 0.1667, 0.8333, 0.1096], ["Ga", 0.0, 0.0, 0.1096], ["Ga", 0.1667, 0.3333, 0.1096], ["Ga", 0.3333, 0.6667, 0.1096], ["Ga", 0.3333, 0.1667, 0.1096], ["Ga", 0.5, 0.5, 0.1096], ["Ga", 0.6667, 0.8333, 0.1096], ["Ga", 0.5, 0.0, 0.1096], ["Ga", 0.6667, 0.3333, 0.1096], ["Ga", 0.8333, 0.6667, 0.1096], ["Ga", 0.8333, 0.1667, 0.1096], ["N", 0.1667, 0.6667, 0.1231], ["N", 0.3333, 1.0, 0.1231], ["N", 0.1667, 0.1667, 0.1231], ["N", 0.3333, 0.5, 0.1231], ["N", 0.5, 0.8333, 0.1231], ["N", 0.5, 0.3333, 0.1231], ["N", 0.6667, 0.6667, 0.1231], ["N", 0.8333, 1.0, 0.1231], ["N", 0.6667, 0.1667, 0.1231], ["N", 0.8333, 0.5, 0.1231], ["N", 0.0, 0.8333, 0.1231], ["N", 1.0, 0.3333, 0.1231], ["Ga", 0.1667, 0.6667, 0.1643], ["Ga", 0.3333, 1.0, 0.1643], ["Ga", 0.1667, 0.1667, 0.1643], ["Ga", 0.3333, 0.5, 0.1643], ["Ga", 0.5, 0.8333, 0.1643], ["Ga", 0.5, 0.3333, 0.1643], ["Ga", 0.6667, 0.6667, 0.1643], ["Ga", 0.8333, 1.0, 0.1643], ["Ga", 0.6667, 0.1667, 0.1643], ["Ga", 0.8333, 0.5, 0.1643], ["Ga", 0.0, 0.8333, 0.1643], ["Ga", 1.0, 0.3333, 0.1643], ["N", 0.0, 0.5, 0.1778], ["N", 0.1667, 0.8333, 0.1778], ["N", 0.0, 0.0, 0.1778], ["N", 0.1667, 0.3333, 0.1778], ["N", 0.3333, 0.6667, 0.1778], ["N", 0.3333, 0.1667, 0.1778], ["N", 0.5, 0.5, 0.1778], ["N", 0.6667, 0.8333, 0.1778], ["N", 0.5, 0.0, 0.1778], ["N", 0.6667, 0.3333, 0.1778], ["N", 0.8333, 0.6667, 0.1778], ["N", 0.8333, 0.1667, 0.1778], ["Ga", 0.0, 0.5, 0.2191], ["Ga", 0.1667, 0.8333, 0.2191], ["Ga", 0.0, 0.0, 0.2191], ["Ga", 0.1667, 0.3333, 0.2191], ["Ga", 0.3333, 0.6667, 0.2191], ["Ga", 0.3333, 0.1667, 0.2191], ["Ga", 0.5, 0.5, 0.2191], ["Ga", 0.6667, 0.8333, 0.2191], ["Ga", 0.5, 0.0, 0.2191], ["Ga", 0.6667, 0.3333, 0.2191], ["Ga", 0.8333, 0.6667, 0.2191], ["Ga", 0.8333, 0.1667, 0.2191], ["N", 0.1667, 0.6667, 0.2326], ["N", 0.3333, 1.0, 0.2326], ["N", 0.1667, 0.1667, 0.2326], ["N", 0.3333, 0.5, 0.2326], ["N", 0.5, 0.8333, 0.2326], ["N", 0.5, 0.3333, 0.2326], ["N", 0.6667, 0.6667, 0.2326], ["N", 0.8333, 1.0, 0.2326], ["N", 0.6667, 0.1667, 0.2326], ["N", 0.8333, 0.5, 0.2326], ["N", 0.0, 0.8333, 0.2326], ["N", 1.0, 0.3333, 0.2326], ["H", 0.3333, 1.0, 0.2541], ["H", 0.1667, 0.1667, 0.2541], ["H", 0.3333, 0.5, 0.2541], ["H", 0.5, 0.8333, 0.2541], ["H", 0.6667, 0.6667, 0.2541], ["H", 0.6667, 0.1667, 0.2541], ["H", 0.8333, 0.5, 0.2541], ["H", 0.0, 0.8333, 0.2541], ["H", 1.0, 0.3333, 0.2541], ["O", 0.5415, 0.486, 0.6273], ["N", 0.1327, 0.7011, 0.8804], ["Si", 0.9879, 0.354, 0.9478], ["O", 0.9828, 0.1673, 0.7475], ["Si", 0.5758, 0.8052, 0.9004], ["Si", 0.2789, 0.8313, 0.6893], ["O", 0.1949, 0.1605, 0.6735], ["O", 0.1676, 0.2919, 0.6288], ["N", 0.2261, 0.3074, 0.7206], ["O", 0.6685, 0.581, 0.6746], ["O", 0.3922, 0.9926, 0.8672], ["O", 0.6074, 0.6997, 0.9206], ["O", 0.5391, 0.51, 0.7235], ["Si", 0.1346, 0.1798, 0.7441], ["O", 0.853, 0.2729, 0.7169], ["O", 0.1328, 0.0355, 0.7328], ["Si", 0.7955, 0.6209, 0.8228], ["N", 0.2229, 0.8202, 0.7228], ["N", 0.7045, 0.9233, 0.7974], ["Al", 0.5055, 0.6456, 0.7263], ["O", 0.3514, 0.1114, 0.8201], ["Si", 0.3982, 0.38, 0.8886], ["O", 0.5773, 0.6911, 0.764], ["Al", 0.7147, 0.097, 0.801], ["O", 0.0519, 0.7046, 0.7679], ["Si", 0.231, 0.0808, 0.7957], ["N", 0.5825, 0.1612, 0.6706], ["O", 0.336, 0.7055, 0.6303], ["Si", 0.8256, 0.5146, 0.9453], ["O", 0.4133, 0.7599, 0.8989], ["O", 0.6668, 0.964, 0.9116], ["O", 0.5544, 0.0247, 0.9602], ["O", 0.8112, 0.6919, 0.6286], ["O", 0.3336, 0.9297, 0.9244], ["O", 0.7664, 0.4614, 0.818], ["O", 0.2563, 0.3596, 0.9032], ["O", 0.046, 0.029, 0.9618], ["O", 0.0136, 0.1433, 0.9153], ["O", 0.1341, 0.8234, 0.9622], ["O", 0.1614, 0.6857, 0.6735], ["O", 0.7204, 0.0167, 0.7264], ["N", 0.4602, 0.2914, 0.6875], ["O", 0.4595, 0.1124, 0.7261], ["Si", 0.0898, 0.2929, 0.8985], ["Si", 0.2186, 0.9601, 0.9429], ["N", 0.7242, 0.8769, 0.9631], ["O", 0.7696, 0.1854, 0.7696], ["Al", 0.9744, 0.376, 0.6569], ["O", 0.9573, 0.6979, 0.8351], ["O", 0.1314, 0.4029, 0.9656], ["Al", 0.4931, 0.1802, 0.8799], ["O", 0.6729, 0.3804, 0.9581], ["Si", 0.4704, 0.0781, 0.9394], ["Si", 0.0159, 0.0121, 0.9283], ["Si", 0.7417, 0.8115, 0.7791], ["O", 0.0828, 0.9493, 0.8042], ["Al", 0.7177, 0.0262, 0.9455], ["Si", 0.7474, 0.7728, 0.9405], ["O", 0.6107, 0.7715, 0.7024], ["Si", 0.7318, 0.9305, 0.7001], ["O", 0.8857, 0.9531, 0.6974], ["Al", 0.9926, 0.3228, 0.839], ["O", 0.6915, 0.6149, 0.8469], ["O", 0.7776, 0.703, 0.7966], ["O", 0.526, 0.4242, 0.9104], ["O", 0.3738, 0.2356, 0.8755], ["Si", 0.8623, 0.4194, 0.7073], ["Si", 0.5628, 0.2223, 0.7032], ["Si", 0.3819, 0.9854, 0.8312], ["Si", 0.6042, 0.4634, 0.6993], ["O", 0.8772, 0.868, 0.9199], ["N", 0.4996, 0.6807, 0.8208], ["Al", 0.9929, 0.5171, 0.8927], ["O", 0.9503, 0.7428, 0.7192], ["O", 0.6093, 0.7503, 0.6346], ["Si", 0.1056, 0.739, 0.8483], ["Al", 0.4032, 0.1315, 0.6615], ["N", 0.6937, 0.3864, 0.7127], ["Al", 0.9484, 0.8936, 0.7245], ["N", 0.1083, 0.3783, 0.8107], ["O", 0.8776, 0.436, 0.6737], ["O", 0.8495, 0.8759, 0.7542], ["N", 0.2304, 0.8269, 0.8249], ["O", 0.6211, 0.7854, 0.869], ["O", 0.3227, 0.1594, 0.6298], ["Si", 0.5337, 0.849, 0.8089], ["Si", 0.0554, 0.6997, 0.7337], ["O", 0.6378, 0.2731, 0.8589], ["Si", 0.7723, 0.3529, 0.8405], ["O", 0.1419, 0.7841, 0.6258], ["O", 0.2764, 0.9916, 0.7732], ["Si", 0.561, 0.643, 0.8506], ["N", 0.7714, 0.6363, 0.9559], ["N", 0.53, 0.9946, 0.8184], ["N", 0.0261, 0.3933, 0.9132], ["O", 0.3421, 0.446, 0.6785], ["O", 0.4213, 0.8326, 0.6812], ["O", 0.9265, 0.4346, 0.8578], ["Si", 0.68, 0.1084, 0.653], ["Al", 0.1367, 0.831, 0.792], ["Si", 0.8334, 0.1628, 0.7413], ["O", 0.2881, 0.9692, 0.6744], ["O", 0.6904, 0.9799, 0.6696], ["O", 0.1424, 0.9892, 0.917], ["O", 0.5616, 0.9858, 0.6293], ["N", 0.8516, 0.1988, 0.959], ["O", 0.344, 0.4771, 0.7779], ["Al", 0.3151, 0.8356, 0.8913], ["O", 0.0663, 0.5126, 0.6294], ["Al", 0.2878, 0.995, 0.7362], ["O", 0.41, 0.7629, 0.7837], ["Si", 0.1763, 0.6757, 0.6407], ["Si", 0.31, 0.2962, 0.6915], ["Al", 0.5104, 0.8252, 0.6524], ["Si", 0.2099, 0.3487, 0.7929], ["Si", 0.1689, 0.1547, 0.6403], ["O", 0.0437, 0.2609, 0.8663], ["O", 0.3259, 0.59, 0.7213], ["O", 0.439, 0.5036, 0.8652], ["N", 0.8331, 0.2192, 0.6358], ["Si", 0.4421, 0.6351, 0.787], ["O", 0.0967, 0.407, 0.6836], ["O", 0.9476, 0.4866, 0.9613], ["Si", 0.2333, 0.4535, 0.7024], ["N", 0.2107, 0.2074, 0.7786], ["O", 0.5545, 0.1693, 0.9134], ["O", 0.4487, 0.4627, 0.9661], ["Al", 0.5706, 0.4677, 0.9443], ["O", 0.8623, 0.5248, 0.9129], ["O", 0.9924, 0.5368, 0.7251], ["N", 0.3552, 0.1062, 0.9587], ["O", 0.8117, 0.2394, 0.8258], ["Si", 0.6589, 0.6263, 0.6429], ["O", 0.0393, 0.0134, 0.6291]]}, "definitions": "The barrier for holes is the channel's valence edge less the insulator's, and that for electrons is the insulator's conduction edge less the channel's. By our own rule, the glass's valence edge passes over one filled level for every 20 anions, which in oxides usually puts it 0.2 to 0.7 eV under the highest, and with nitrogen can put it further. Its conduction edge passes over up to as many empty levels that are spread over fewer than ten atoms.", "run_times": ["r²SCAN and HSE06 on the channel's crystal (4 atoms): 11 s on 16 vCPUs (Intel Xeon).", "melt, quench and vibrations of the glass with PET-MAD, 6 runs (118 atoms): 1,729 to 2,228 s each on 4 vCPUs (AMD EPYC).", "r²SCAN relaxation of the glass in the DFT code, 6 runs (118 atoms): 76 to 259 s each on 16 vCPUs (AMD EPYC, Intel Xeon).", "levels of the glass in the DFT code, once with HSE06 and twice with dielectric-dependent PBE0, 6 runs (118 atoms): 146 to 494 s each on 16 vCPUs (AMD EPYC, Intel Xeon).", "melt and quench of the insulator on the channel with PET-MAD, 10 runs (302 atoms): 1,035 to 1,381 s each on 16 vCPUs (AMD EPYC, Intel Xeon).", "r²SCAN relaxation of the stack in the DFT code, 10 runs (392 atoms): 375 to 962 s each on 16 vCPUs (AMD EPYC, Intel Xeon)."]}